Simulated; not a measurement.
{"material": "amorphous Ga₇₄Sn₂₆ oxide", "nominal_atomic_percent": {"Ga": 28.14, "O": 61.98, "Sn": 9.89}, "how_its_cells_were_made": "The learned potential PET-MAD-S 1.6 cooled 6 melts of about 100 atoms (starting temperature 3300 to 4100 K) at 72 to 90 K/ps, with its pressure corrected to DFT's, to 45% of their starting temperature, and then to 300 K in a few ps. VASP, in r²SCAN+rVV10 without spin, then relaxed each glass's atoms and volume at 0 K. Springs kept the hot anions from pairing. So fast a quench leaves more disorder than a real glass has, and the composition may really crystallise or unmix.", "cell": "Number 1 of 6. One cell's values scatter about the glass's.", "atoms_in_the_cell": {"Ga": 28, "O": 62, "Sn": 10}, "structure": {"method": "A learned potential's quench, last relaxed in r²SCAN+rVV10 by our DFT code.", "cubic_cell_side_angstrom": 10.615, "positions_angstrom": {"Ga": [[9.23, 8.54, 5.14], [3.73, 9.33, 3.37], [5.02, 8.55, 0.78], [6.83, 7.32, 6.1], [8.0, 3.17, 7.25], [2.48, 1.34, 2.59], [7.27, 6.45, 2.0], [5.39, 1.4, 4.2], [0.66, 10.3, 4.09], [7.65, 5.88, 9.07], [4.48, 5.97, 3.42], [0.34, 6.4, 9.54], [10.39, 0.74, 7.04], [5.18, 5.8, 10.42], [7.4, 3.35, 2.59], [3.41, 6.22, 6.49], [3.25, 0.9, 6.74], [0.42, 0.0, 10.35], [4.55, 2.89, 1.33], [10.45, 2.18, 1.96], [0.74, 7.01, 4.58], [10.01, 8.58, 1.92], [1.68, 9.16, 8.03], [7.4, 10.44, 7.09], [8.72, 1.75, 4.77], [8.8, 5.15, 4.75], [10.1, 5.45, 1.91], [5.87, 4.22, 5.39]], "O": [[0.55, 8.78, 5.21], [10.11, 9.13, 0.22], [5.25, 10.35, 3.3], [0.95, 7.92, 2.84], [8.96, 9.42, 6.73], [2.89, 5.27, 2.69], [6.15, 3.31, 7.0], [8.37, 1.38, 6.88], [0.71, 0.42, 2.3], [6.37, 2.49, 1.33], [3.63, 7.57, 3.82], [6.0, 5.32, 2.78], [7.62, 7.33, 7.82], [0.95, 6.31, 0.67], [4.28, 6.7, 1.14], [6.1, 9.3, 6.57], [5.08, 6.97, 6.57], [5.41, 1.79, 9.44], [5.13, 7.75, 9.69], [8.9, 2.23, 2.95], [0.1, 2.41, 7.92], [2.09, 10.04, 9.74], [3.1, 2.21, 8.27], [4.08, 10.34, 8.04], [7.5, 10.01, 8.99], [9.17, 6.82, 9.76], [8.9, 3.49, 5.59], [0.41, 7.83, 8.36], [4.3, 4.11, 10.55], [6.43, 8.18, 1.98], [3.19, 1.63, 0.82], [9.88, 3.92, 0.93], [5.26, 10.3, 0.19], [7.29, 0.53, 4.59], [10.29, 10.37, 8.63], [7.44, 8.16, 4.55], [6.48, 2.96, 4.19], [3.34, 4.79, 7.75], [6.99, 5.81, 0.28], [4.57, 1.5, 5.79], [8.41, 4.88, 2.93], [2.57, 0.01, 3.99], [8.66, 4.42, 8.42], [9.63, 6.7, 5.31], [0.72, 4.65, 9.05], [10.33, 0.89, 5.17], [2.96, 7.88, 7.53], [5.84, 5.26, 8.74], [1.35, 2.82, 2.88], [4.2, 4.92, 5.02], [7.86, 10.59, 1.43], [0.2, 1.75, 0.14], [1.87, 3.02, 5.73], [3.29, 8.99, 1.56], [4.04, 2.4, 3.08], [1.85, 5.89, 5.55], [0.32, 5.29, 3.59], [9.07, 7.01, 1.96], [1.63, 0.05, 6.9], [9.34, 9.47, 3.41], [7.13, 5.55, 5.52], [8.15, 2.16, 9.59]], "Sn": [[4.84, 3.53, 8.57], [1.7, 3.61, 7.61], [4.86, 8.5, 7.9], [2.43, 7.09, 1.78], [6.99, 0.85, 10.51], [3.74, 0.61, 9.82], [7.22, 9.72, 3.12], [9.09, 8.65, 8.75], [2.01, 4.23, 4.17], [9.84, 3.2, 9.66]]}}, "density": {"method": "The volume that VASP's r²SCAN+rVV10 gave after the learned potential's quench.", "known_error": "It was 4% from the measured density (root mean square) in 45 oxide glasses and dense films.", "g_per_cm3": 5.74}, "thermal_conductivity": {"method": "Calculated by the harmonic theory of Allen and Feldman, in r²SCAN+rVV10 without spin, by our plane-wave PAW DFT code. That relaxed the cell's atoms again at its volume, to 0.003 eV/Å, and found its force constants by perturbation theory, at 500 eV and Γ. They were interpolated to 4×4×4 wavevectors, with the long-ranged forces of the Born charges. A mode's diffusivity sums its couplings to the others by the heat flux, and we gave that sum's delta function a Gaussian's standard deviation of 1.1 meV, which is four spacings of the lower half of the modes. The modes have Bose–Einstein statistics, and the structure is frozen at every temperature. Anharmonicity, the long free paths of sound waves, any electrons' heat and a film's interfaces are left out.", "known_error": "It usually reads low, and it failed its check on films. For about 55 bulk oxide glasses at room temperature, it gave a median 0.8 of the measured value, and 0.65 to 1.1 for eight in ten. About a quarter of those were measured as diffusivities, which we multiplied by our own heat capacities. For 19 oxide and nitride films the median was 0.8 too, but that range was 0.5 to 1.6, and it predicted the changes between one laboratory's films no better than assuming none. In–Zn and In–Ga–Zn oxides read 0.45 to 0.75, and no oxide of Hf or Zr could be checked. Other temperatures are nearly unchecked, and the cold values can be much lower still, as Si₃N₄'s was at 100 K.", "at_300_k_w_per_m_k": 0.874, "along_x_y_and_z_at_300_k_w_per_m_k": [0.921, 0.92, 0.781], "by_temperature_w_per_m_k": {"100 K": 0.476, "150 K": 0.637, "200 K": 0.745, "250 K": 0.821, "300 K": 0.874, "400 K": 0.941, "500 K": 0.977, "600 K": 1.0}}, "dielectric_response": {"method": "Perturbation theory in r²SCAN+rVV10 by our DFT code, on a shifted 2×2×2 mesh, with the ions' part from the harmonic modes at Γ. One soft mode can dominate that part in a cell.", "known_error": "These weren't themselves checked against measurements. In 356 oxide cells both constants were a median 2% above those of a method in VASP, whose static constant erred by about 25% against measured oxides. That one was 1.6 to 1.8 times too high for five of nine films with much La or Zr, and only 0.4 to 0.6 of the four highest measured constants, those of Nb₂O₅, SrTa₂O₆, LaLuO₃ and a bismuth borate.", "electronic_dielectric_constant": 3.83, "static_dielectric_constant": 16.8, "mean_born_charges_e": {"Ga": 3.02, "O": -2.02, "Sn": 4.05}}, "run_times": ["r²SCAN+rVV10 relaxation, perturbation theory with a field and Allen–Feldman sums in our DFT code (100 atoms): 530 s on 16 vCPUs (AMD EPYC)."]}